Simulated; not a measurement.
{"fragment": "SiClCH3", "formula": "SiCH3Cl", "face": "Mo₃Si(110)", "about": "Part of a network of reactions for the thermal atomic layer deposition of Mo3Si on itself. The slab was cut from the crystal at rev-vdW-DF2's lattice (a = 4.891 Å), and is 6.7 Å thick, with its lowest 44% of atoms held and Si outermost. In rev-vdW-DF2 it had the lowest surface energy of 15 endings of 5 low-index faces that aren't polar, each in its smallest cell, at chemical potentials midway between those of the film's equilibria with its two neighbouring solids. In rev-vdW-DF2's tests of this slab with Cl, CO and an adatom, a finer k-mesh than the energies' moved an energy of adsorption by up to 0.008 eV (0.5%), a wider cell (where the site was the same) by 0.005 eV (0.3%), and more held layers by 0.05 eV (3.1%), where the percentages are of those energies' mean size.", "method": "Plane-wave PAW DFT. rev-vdW-DF2 made the structures and vibrations, from starts that learned potentials proposed, and r²SCAN+rVV10, optB88-vdW and RPBE are single points on those structures. optB88-vdW is close kin to rev-vdW-DF2, so their agreement shows little, and RPBE has no dispersion, so it binds large fragments too weakly. A star marks what is adsorbed. Each fragment is alone in its cell on a clean face, where a film that grows is crowded and rough. Energies are electronic, with no zero-point energy unless they say so. The slab is Mo48Si24, with its lowest 32 atoms held, in a cell of 1.35 nm² by 25 Å, with a dipole correction. Its k-mesh is 2×2 shifted for structures and 3×3 shifted for energies, which are extrapolated from a Gaussian smearing of 0.2 eV. Each energy had a search for lower electronic states. rev-vdW-DF2's also tested for a magnet, and the other methods have spin only where it found one. Free molecules and solids were relaxed in rev-vdW-DF2 too, in cells and meshes of their own, and each method has one cutoff for them and the slab. Atoms count as bonded within 1.22 times the sum of their covalent radii plus 0.1 Å, and hollows of different stacking aren't told apart. Wavenumbers are with the slab held still, so by the reduced mass the stretch of a bond to one of its atoms is too low, by up to about half where that atom is much the lighter.", "search": "The learned potential PET-MAD relaxed 112 starts, which were made by docking it at random sites. It then tried 64 changes to the lowest. Another learned potential relaxed 144 more starts. DFT relaxed 5 of the proposed structures.", "known_errors": ["Against 9 binding energies of H, O and small molecules on Ru, Rh and Ir, derived from measurements, the mean absolute error was 0.33 eV (29% of the mean size) in rev-vdW-DF2, 0.49 (43%) in r²SCAN+rVV10, 0.33 (29%) in optB88-vdW and 0.29 (25%) in RPBE. In rev-vdW-DF2, all of them were too strong. RPBE's error is mostly that of NH₃ and two alkanes, which it binds too weakly or not at all. In rev-vdW-DF2, 7 differences between them of over 0.2 eV (0.61 on average) were 25% off, and 100% had the right sign. So rev-vdW-DF2 missed our pass mark (0.2 eV and 25%, with differences under 50% off and 85% right in sign). Trends between faces are barely tested. No measured case had a halogen, a precursor or a large ligand, or was on Mo or a compound.", "A random 75 early fragments were searched again, about three times as hard and from another seed. In rev-vdW-DF2 that found a state over 0.1 eV lower (3% of a mean formation energy) in 6 of them, by at most 0.8 eV. The larger ones among them had had about 50 to 65 starts on PET-MAD, where later ones have 112."], "first_starts_that_became_something_else_on_PET-MAD": {"SiCH3* + Cl*": 7}, "formation_energy_eV": {"reaction": "CH4(g) + SiH4(g) + HCl(g) → SiClCH3* + 3 H2(g)", "rev-vdW-DF2": -1.6, "r²SCAN+rVV10": -1.58, "optB88-vdW": -1.57, "RPBE": -0.73, "range": "0.87 eV, 64% of their mean size (0.03 eV without RPBE)", "signs": "agree"}, "in_rev-vdW-DF2": {"bonded": "Si to 1 Mo and 1 Si; Cl to 1 Mo", "bonds_to_the_slab_Å": {"Si5–Si(s)": [2.36], "Si5–Mo(s)": [2.46], "Cl6–Mo(s)": [2.69]}, "own_bonds_Å": {"C1–H2": 1.1, "C1–H3": 1.1, "C1–H4": 1.1, "C1–Si5": 1.88, "Si5–Cl6": 2.23}, "bader_charge_e": -0.15, "bader_charges_e": {"C1": -0.71, "H2": 0.03, "H3": 0.03, "H4": 0.04, "Si5": 1.17, "Cl6": -0.71}, "work_function_eV": {"clean": 4.7, "with_it": 4.47}, "d_band_centre_of_the_bonded_atoms_when_clean_eV": -0.28, "largest_move_of_a_slab_atom_Å": 0.14, "wavenumbers_cm-1": "77 90 99 143 150 176 218 274 348 684 744 768 1216 1392 1398 2941 3021 3038", "poses_and_their_eV_above_it_on_the_structures_mesh": [["Si to 1 Mo and 1 Si; Cl to 1 Mo", 0.0], ["Si to 1 Mo and 1 Si; Cl to 1 Mo", 0.16], ["Si to 1 Mo and 1 Si", 0.25], ["Si to 2 Mo and 2 Si; Cl to 1 Mo", 0.32], ["Si to 3 Mo and 2 Si; Cl to 1 Si", 0.48]], "structure_Å": "C1 0.00 0.00 3.32; H2 -0.13 -0.86 3.99; H3 -0.98 0.47 3.16; H4 0.68 0.72 3.79; Si5 0.66 -0.59 1.66; Cl6 2.76 -1.14 2.19; Mo(s) -0.19 -1.44 -0.49; Si(s) 1.36 0.92 -0.01; Mo(s) 2.96 -1.17 -0.50"}, "run_times": ["a search for a fragment's poses with the learned potential PET-MAD (78 atoms): 406 s on 16 vCPUs (AMD EPYC).", "relaxations with a learned potential, and not DFT (78 atoms): 21 s on one shared H100.", "rev-vdW-DF2 relaxation of a slab, 6 runs (72 to 78 atoms): 31 to 227 s each on 16 vCPUs (AMD EPYC).", "rev-vdW-DF2 single point on a slab, with a search for lower electronic states, 3 runs (72 to 78 atoms): 15 to 386 s each on 16 vCPUs (AMD EPYC).", "r²SCAN+rVV10 single point on a slab, with a search for lower electronic states, 2 runs (72 to 78 atoms): 108 to 227 s each on 16 vCPUs (AMD EPYC).", "optB88-vdW single point on a slab, with a search for lower electronic states, 2 runs (72 to 78 atoms): 43 to 86 s each on 16 vCPUs (AMD EPYC).", "RPBE single point on a slab, with a search for lower electronic states, 2 runs (72 to 78 atoms): 35 to 68 s each on 16 vCPUs (AMD EPYC).", "rev-vdW-DF2 force constants of an adsorbate by finite differences in the DFT code (78 atoms): 729 s on 16 vCPUs (AMD EPYC)."]}